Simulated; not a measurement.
{"formula": "HfCo2", "space_group": "Fd-3m", "property": "relaxed structure and ground state", "method": {"name": "vdW-DF-cx", "program": "VASP 6.6.1", "in_general": "The crystal is relaxed with density functional theory in VASP, a plane-wave PAW code, using vdW-DF-cx, a nonlocal van der Waals functional, with spin. DFT starts from a learned potential's guess (PET-MAD or PET-OMat) where that lies near the starting structure, and from the starting structure too where the guess goes far. A few collinear magnetic orders are tried wherever a moment survives, and the relaxation keeps the starting symmetry unless such an order lowers it. All this is at 0 K, for perfectly ordered crystals, without zero-point energy, spin–orbit coupling or a Hubbard U. VASP gives the energies, forces and stresses, and our own optimiser moves the atoms and the cell, with the stress corrected for the finite cutoff.", "caveats": ["This functional's exchange is a GGA's, which makes a magnetic insulator's gap far too narrow, or closes it. In our test rev-vdW-DF2 gave NiCl₂ 1.0 eV, where HSE06 gave 4.2."]}, "notes": ["This functional's exchange is a GGA's, which makes a magnetic insulator's gap far too narrow, or closes it. In our test rev-vdW-DF2 gave NiCl₂ 1.0 eV, where HSE06 gave 4.2."], "caution": "Some of these results are doubtful; see the notes after them.", "values": {"volume_Å3_per_atom": 12.97, "density_g_per_cm3": 12.65, "formation_energy_eV_per_atom": -0.398, "band_gap_eV": 0.0, "magnetic_order": "ferromagnetic", "net_spin_moment_μB_per_formula_unit": 0.58, "largest_atomic_spin_moment_μB": 0.34}, "structure": {"origin_choice": 2, "cell": {"a": 6.777}, "sites": [["Hf", "8a", 0.125, 0.125, 0.125], ["Co", "16d", 0.5, 0.5, 0.5]], "relaxed_in": "vdW-DF-cx", "starting_structure": "a measured one from the Crystallography Open Database", "before_relaxation": {"space_group": "Fd-3m", "origin_choice": 2, "cell": {"a": 6.898}, "sites": [["Hf", "8a", 0.125, 0.125, 0.125], ["Co", "16d", 0.5, 0.5, 0.5]]}}, "measured": ["Measured at an unlisted temperature: a = 6.898 Å (Buschow et al., Journal of the Less-Common Metals 59, 61, 1978; COD 1524140). The relaxed volume is 5.2% smaller."], "notes_on_the_results": {"notes": ["Relaxed HfCo₂: space group Fd-3m, 6 atoms in the primitive cell, 12.97 Å³ per atom, 12.65 g/cm³", "Neighbours: Hf has 12 Co at 2.81 Å and 4 Hf at 2.93 Å. Co has 6 Co at 2.40 Å and 6 Hf at 2.81 Å [icosahedron].", "Formation energy: −0.398 eV per atom, from hcp Hf (space group P6_3/mmc) and ferromagnetic hcp Co (space group P6_3/mmc).", "Magnetism: undecided, since the lowest states are too close to rank with confidence. One has no moments, and the results here are for another, which is ferromagnetic, with a net moment of 0.58 μB per formula unit (μ₀M = 0.175 T). The moments within atomic spheres, whose radii are about 0.4 of each atom's shortest bond and so grow with it, are Hf −0.05, Co 0.34 μB. DFT often gives a metal weak moments that the real one lacks, so these may not be real.", "This is the lowest state found from seven collinear starts. With the full k-points, and relaxed only where that promised a gain, the best other state, which has no moments, lies 1.6 meV per Co higher.", "Band gap (vdW-DF-cx): none, so it is a metal. The density of states at the Fermi level, averaged over about 0.1 eV, is 1.28 per eV per atom. Its spin polarisation is 17%, in favour of the majority spin."]}, "run_times": {"this_calculation": ["VASP, vdW-DF-cx single point, 13 runs: from 47 s (6 atoms, 7×7×7 k-mesh, light settings) to 5.7 min (12 atoms, 256 k-points, spin-polarised, light settings) on 16 vCPUs, summing to 30 min.", "The learned potential PET-OMat, finite-difference Hessian to precondition DFT's relaxation, 2 runs (6 atoms): 8 s each on 4 vCPUs (AMD EPYC).", "VASP, vdW-DF-cx relaxation, 2 runs (6 atoms, 6×6×6 k-mesh, spin-polarised, 3 steps): 6.2 to 6.7 min each on 16 vCPUs.", "VASP, vdW-DF-cx single point with band energies (6 atoms, 9×9×9 k-mesh, bands at 68 k-points, spin-polarised): 3.7 min on 16 vCPUs (AMD EPYC).", "Together these used 13 vCPU-hours."]}}